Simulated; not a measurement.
{"material": "amorphous Al₀.₅B₀.₅O₀.₃₃N₀.₇₈ on GaN", "family": "amorphous insulators on GaN and silicon carbide", "design": {"channel": "GaN", "host": "Al", "guest": "B", "share": 0.5, "nitrogen": 0.7}, "what": "one periodic stack of amorphous Al₀.₅B₀.₅O₀.₃₃N₀.₇₈ and GaN(0001), with two interfaces", "formula": "Al37Ga120B37H18N182O27", "method": "Quenched from the melt with the learned potential PET-MAD, and partly relaxed in r²SCAN with the channel's inner planes held. The barriers use this stack's line-up, HSE06 edges for the channel, and dielectric-dependent PBE0 edges for the vibrating glass. The channel is two mirrored halves, whose backs are capped with hydrogen and face each other across a gap.", "check_against_measurements": {"summary": "Barriers for holes were compared with 18 photoemission values from three groups, mostly of simple oxides on GaN. A change of insulator within one group's values was 0.63 eV off, against 1.03 eV for predicting no change, but among the metal oxides alone it was hardly better than predicting no change. Barriers for electrons failed the same check (1.6 eV off, no better than no change), and oxynitrides, the interface's own dipole and the other properties are unchecked.", "properties": {"barrier for holes": {"bar": "missed, with an error in a change of 0.63 eV, where 0.5 was allowed and predicting no change gives 1.03", "least_change_taken_as_resolved": "0.65 eV"}}, "failed": {"barrier for electrons": "an error in a change of 1.63 eV, against a bar of 0.50 and 1.60 for predicting no change"}}, "known_limit": "Against 12 measured cases on GaN and SiC, ten of this method's conduction edges were within about 0.8 eV, as often high as low. MgO's was about 3 eV too low, and that of an oxide of Al and Ti 1.5 eV too high. So a change in the barrier for electrons between insulators was no better than predicting none.", "caveats": ["By our own rule, a cell is partly crystallised if its cations' strongest Bragg peak is over half a perfect crystal's. Glassy ones have 0.15 to 0.4 of it, and some lie between.", "The hybrid's gaps of these glasses can miss those of real films by about 2 eV either way. Silica's is 9.9 eV against a measured 8.9 (Afanas'ev and Stesmans, 2000), and MgO's barriers on GaN are 2.3 eV for holes and 0.1 for electrons, against a measured 1.2 and 2.8 (Supardan and colleagues, 2019)."], "quench_ps": 13.8, "partly_crystallised": false, "strongest_bragg_peak_of_the_cations": 0.12, "barriers_ev": {"electrons": 2.37, "holes": -0.25}, "r2scan_gap_at_one_k_point_ev": 0.688, "largest_force_left_ev_angstrom": 0.114, "structure_from_learned_potential": {"lattice_angstrom": [[9.567, 5.524, 0.0], [-9.567, 5.524, 0.0], [0.0, 0.0, 48.96]], "sites_fractional": [["Ga", 0.0114, 0.5097, 0.5749], ["Ga", 0.166, 0.8482, 0.5717], ["Ga", 0.0131, 0.0006, 0.5687], ["Ga", 0.1649, 0.3238, 0.5748], ["Ga", 0.334, 0.6691, 0.5734], ["Ga", 0.3476, 0.1777, 0.5716], ["Ga", 0.4957, 0.5072, 0.5765], ["Ga", 0.6762, 0.8414, 0.5679], ["Ga", 0.5052, 0.0052, 0.575], ["Ga", 0.6776, 0.3408, 0.5723], ["Ga", 0.8453, 0.6703, 0.5732], ["Ga", 0.8293, 0.1715, 0.5731], ["N", 0.1764, 0.6828, 0.5597], ["N", 0.3407, 0.0061, 0.5605], ["N", 0.1764, 0.1714, 0.558], ["N", 0.3275, 0.4976, 0.5607], ["N", 0.5062, 0.8373, 0.5608], ["N", 0.5113, 0.3484, 0.5611], ["N", 0.6723, 0.6692, 0.563], ["N", 0.8445, 0.006, 0.5593], ["N", 0.6647, 0.1688, 0.559], ["N", 0.8443, 0.5074, 0.5597], ["N", 0.9983, 0.8302, 0.5564], ["N", 0.0031, 0.3349, 0.562], ["Ga", 0.1674, 0.6684, 0.5202], ["Ga", 0.3344, 0.0003, 0.52], ["Ga", 0.1686, 0.1687, 0.5188], ["Ga", 0.3321, 0.499, 0.5206], ["Ga", 0.4989, 0.8339, 0.5198], ["Ga", 0.5021, 0.3359, 0.5205], ["Ga", 0.6672, 0.665, 0.5203], ["Ga", 0.8356, 0.0021, 0.519], ["Ga", 0.666, 0.1667, 0.5197], ["Ga", 0.8356, 0.5012, 0.52], ["Ga", 0.9997, 0.8319, 0.5179], ["Ga", 0.001, 0.3342, 0.5209], ["N", 0.0, 0.5, 0.5069], ["N", 0.1667, 0.8333, 0.5069], ["N", 0.0, 0.0, 0.5069], ["N", 0.1667, 0.3333, 0.5069], ["N", 0.3333, 0.6667, 0.5069], ["N", 0.3333, 0.1667, 0.5069], ["N", 0.5, 0.5, 0.5069], ["N", 0.6667, 0.8333, 0.5069], ["N", 0.5, 0.0, 0.5069], ["N", 0.6667, 0.3333, 0.5069], ["N", 0.8333, 0.6667, 0.5069], ["N", 0.8333, 0.1667, 0.5069], ["Ga", 0.0, 0.5, 0.467], ["Ga", 0.1667, 0.8333, 0.467], ["Ga", 0.0, 0.0, 0.467], ["Ga", 0.1667, 0.3333, 0.467], ["Ga", 0.3333, 0.6667, 0.467], ["Ga", 0.3333, 0.1667, 0.467], ["Ga", 0.5, 0.5, 0.467], ["Ga", 0.6667, 0.8333, 0.467], ["Ga", 0.5, 0.0, 0.467], ["Ga", 0.6667, 0.3333, 0.467], ["Ga", 0.8333, 0.6667, 0.467], ["Ga", 0.8333, 0.1667, 0.467], ["N", 0.1667, 0.6667, 0.4539], ["N", 0.3333, 1.0, 0.4539], ["N", 0.1667, 0.1667, 0.4539], ["N", 0.3333, 0.5, 0.4539], ["N", 0.5, 0.8333, 0.4539], ["N", 0.5, 0.3333, 0.4539], ["N", 0.6667, 0.6667, 0.4539], ["N", 0.8333, 1.0, 0.4539], ["N", 0.6667, 0.1667, 0.4539], ["N", 0.8333, 0.5, 0.4539], ["N", 0.0, 0.8333, 0.4539], ["N", 1.0, 0.3333, 0.4539], ["Ga", 0.1667, 0.6667, 0.4139], ["Ga", 0.3333, 1.0, 0.4139], ["Ga", 0.1667, 0.1667, 0.4139], ["Ga", 0.3333, 0.5, 0.4139], ["Ga", 0.5, 0.8333, 0.4139], ["Ga", 0.5, 0.3333, 0.4139], ["Ga", 0.6667, 0.6667, 0.4139], ["Ga", 0.8333, 1.0, 0.4139], ["Ga", 0.6667, 0.1667, 0.4139], ["Ga", 0.8333, 0.5, 0.4139], ["Ga", 0.0, 0.8333, 0.4139], ["Ga", 1.0, 0.3333, 0.4139], ["N", 0.0, 0.5, 0.4009], ["N", 0.1667, 0.8333, 0.4009], ["N", 0.0, 0.0, 0.4009], ["N", 0.1667, 0.3333, 0.4009], ["N", 0.3333, 0.6667, 0.4009], ["N", 0.3333, 0.1667, 0.4009], ["N", 0.5, 0.5, 0.4009], ["N", 0.6667, 0.8333, 0.4009], ["N", 0.5, 0.0, 0.4009], ["N", 0.6667, 0.3333, 0.4009], ["N", 0.8333, 0.6667, 0.4009], ["N", 0.8333, 0.1667, 0.4009], ["Ga", 0.0, 0.5, 0.3609], ["Ga", 0.1667, 0.8333, 0.3609], ["Ga", 0.0, 0.0, 0.3609], ["Ga", 0.1667, 0.3333, 0.3609], ["Ga", 0.3333, 0.6667, 0.3609], ["Ga", 0.3333, 0.1667, 0.3609], ["Ga", 0.5, 0.5, 0.3609], ["Ga", 0.6667, 0.8333, 0.3609], ["Ga", 0.5, 0.0, 0.3609], ["Ga", 0.6667, 0.3333, 0.3609], ["Ga", 0.8333, 0.6667, 0.3609], ["Ga", 0.8333, 0.1667, 0.3609], ["N", 0.1667, 0.6667, 0.3478], ["N", 0.3333, 1.0, 0.3478], ["N", 0.1667, 0.1667, 0.3478], ["N", 0.3333, 0.5, 0.3478], ["N", 0.5, 0.8333, 0.3478], ["N", 0.5, 0.3333, 0.3478], ["N", 0.6667, 0.6667, 0.3478], ["N", 0.8333, 1.0, 0.3478], ["N", 0.6667, 0.1667, 0.3478], ["N", 0.8333, 0.5, 0.3478], ["N", 0.0, 0.8333, 0.3478], ["N", 1.0, 0.3333, 0.3478], ["H", 0.3333, 1.0, 0.327], ["H", 0.1667, 0.1667, 0.327], ["H", 0.3333, 0.5, 0.327], ["H", 0.5, 0.8333, 0.327], ["H", 0.6667, 0.6667, 0.327], ["H", 0.6667, 0.1667, 0.327], ["H", 0.8333, 0.5, 0.327], ["H", 0.0, 0.8333, 0.327], ["H", 1.0, 0.3333, 0.327], ["Ga", 0.9992, 0.4952, 0.0051], ["Ga", 0.1642, 0.8267, 0.9998], ["Ga", 0.0131, 0.0066, 0.9975], ["Ga", 0.1678, 0.3423, 0.9991], ["Ga", 0.3293, 0.6551, 0.9984], ["Ga", 0.3386, 0.1614, 0.0003], ["Ga", 0.5013, 0.4953, 0.0036], ["Ga", 0.6638, 0.8287, 0.0024], ["Ga", 0.4933, 0.9938, 0.0014], ["Ga", 0.6763, 0.3325, 0.9951], ["Ga", 0.8374, 0.6772, 0.9974], ["Ga", 0.8301, 0.1577, 0.0006], ["N", 0.1661, 0.6615, 0.0133], ["N", 0.3308, 0.9936, 0.015], ["N", 0.1731, 0.1745, 0.012], ["N", 0.3351, 0.4973, 0.0145], ["N", 0.4955, 0.8276, 0.013], ["N", 0.5085, 0.3284, 0.0121], ["N", 0.6682, 0.6659, 0.0141], ["N", 0.8385, 0.9952, 0.0126], ["N", 0.6644, 0.1613, 0.0119], ["N", 0.8346, 0.5044, 0.0113], ["N", 0.0042, 0.838, 0.013], ["N", 0.9918, 0.3255, 0.0143], ["Ga", 0.168, 0.6677, 0.0535], ["Ga", 0.3327, 0.9993, 0.0538], ["Ga", 0.1675, 0.1677, 0.0522], ["Ga", 0.3329, 0.4997, 0.0536], ["Ga", 0.4987, 0.8323, 0.0531], ["Ga", 0.5012, 0.3314, 0.0526], ["Ga", 0.6678, 0.667, 0.0536], ["Ga", 0.8352, 0.9995, 0.0529], ["Ga", 0.6662, 0.1666, 0.0524], ["Ga", 0.8316, 0.5006, 0.0524], ["Ga", 0.0006, 0.8344, 0.0525], ["Ga", 0.9993, 0.3314, 0.054], ["N", 0.0, 0.5, 0.0661], ["N", 0.1667, 0.8333, 0.0661], ["N", 0.0, 0.0, 0.0661], ["N", 0.1667, 0.3333, 0.0661], ["N", 0.3333, 0.6667, 0.0661], ["N", 0.3333, 0.1667, 0.0661], ["N", 0.5, 0.5, 0.0661], ["N", 0.6667, 0.8333, 0.0661], ["N", 0.5, 0.0, 0.0661], ["N", 0.6667, 0.3333, 0.0661], ["N", 0.8333, 0.6667, 0.0661], ["N", 0.8333, 0.1667, 0.0661], ["Ga", 0.0, 0.5, 0.1061], ["Ga", 0.1667, 0.8333, 0.1061], ["Ga", 0.0, 0.0, 0.1061], ["Ga", 0.1667, 0.3333, 0.1061], ["Ga", 0.3333, 0.6667, 0.1061], ["Ga", 0.3333, 0.1667, 0.1061], ["Ga", 0.5, 0.5, 0.1061], ["Ga", 0.6667, 0.8333, 0.1061], ["Ga", 0.5, 0.0, 0.1061], ["Ga", 0.6667, 0.3333, 0.1061], ["Ga", 0.8333, 0.6667, 0.1061], ["Ga", 0.8333, 0.1667, 0.1061], ["N", 0.1667, 0.6667, 0.1192], ["N", 0.3333, 1.0, 0.1192], ["N", 0.1667, 0.1667, 0.1192], ["N", 0.3333, 0.5, 0.1192], ["N", 0.5, 0.8333, 0.1192], ["N", 0.5, 0.3333, 0.1192], ["N", 0.6667, 0.6667, 0.1192], ["N", 0.8333, 1.0, 0.1192], ["N", 0.6667, 0.1667, 0.1192], ["N", 0.8333, 0.5, 0.1192], ["N", 0.0, 0.8333, 0.1192], ["N", 1.0, 0.3333, 0.1192], ["Ga", 0.1667, 0.6667, 0.1591], ["Ga", 0.3333, 1.0, 0.1591], ["Ga", 0.1667, 0.1667, 0.1591], ["Ga", 0.3333, 0.5, 0.1591], ["Ga", 0.5, 0.8333, 0.1591], ["Ga", 0.5, 0.3333, 0.1591], ["Ga", 0.6667, 0.6667, 0.1591], ["Ga", 0.8333, 1.0, 0.1591], ["Ga", 0.6667, 0.1667, 0.1591], ["Ga", 0.8333, 0.5, 0.1591], ["Ga", 0.0, 0.8333, 0.1591], ["Ga", 1.0, 0.3333, 0.1591], ["N", 0.0, 0.5, 0.1722], ["N", 0.1667, 0.8333, 0.1722], ["N", 0.0, 0.0, 0.1722], ["N", 0.1667, 0.3333, 0.1722], ["N", 0.3333, 0.6667, 0.1722], ["N", 0.3333, 0.1667, 0.1722], ["N", 0.5, 0.5, 0.1722], ["N", 0.6667, 0.8333, 0.1722], ["N", 0.5, 0.0, 0.1722], ["N", 0.6667, 0.3333, 0.1722], ["N", 0.8333, 0.6667, 0.1722], ["N", 0.8333, 0.1667, 0.1722], ["Ga", 0.0, 0.5, 0.2122], ["Ga", 0.1667, 0.8333, 0.2122], ["Ga", 0.0, 0.0, 0.2122], ["Ga", 0.1667, 0.3333, 0.2122], ["Ga", 0.3333, 0.6667, 0.2122], ["Ga", 0.3333, 0.1667, 0.2122], ["Ga", 0.5, 0.5, 0.2122], ["Ga", 0.6667, 0.8333, 0.2122], ["Ga", 0.5, 0.0, 0.2122], ["Ga", 0.6667, 0.3333, 0.2122], ["Ga", 0.8333, 0.6667, 0.2122], ["Ga", 0.8333, 0.1667, 0.2122], ["N", 0.1667, 0.6667, 0.2253], ["N", 0.3333, 1.0, 0.2253], ["N", 0.1667, 0.1667, 0.2253], ["N", 0.3333, 0.5, 0.2253], ["N", 0.5, 0.8333, 0.2253], ["N", 0.5, 0.3333, 0.2253], ["N", 0.6667, 0.6667, 0.2253], ["N", 0.8333, 1.0, 0.2253], ["N", 0.6667, 0.1667, 0.2253], ["N", 0.8333, 0.5, 0.2253], ["N", 0.0, 0.8333, 0.2253], ["N", 1.0, 0.3333, 0.2253], ["H", 0.3333, 1.0, 0.2461], ["H", 0.1667, 0.1667, 0.2461], ["H", 0.3333, 0.5, 0.2461], ["H", 0.5, 0.8333, 0.2461], ["H", 0.6667, 0.6667, 0.2461], ["H", 0.6667, 0.1667, 0.2461], ["H", 0.8333, 0.5, 0.2461], ["H", 0.0, 0.8333, 0.2461], ["H", 1.0, 0.3333, 0.2461], ["N", 0.7469, 0.5257, 0.7001], ["O", 0.4918, 0.3961, 0.8124], ["O", 0.6178, 0.141, 0.7163], ["Al", 0.5694, 0.6962, 0.6775], ["N", 0.1245, 0.2081, 0.614], ["Al", 0.4471, 0.831, 0.6365], ["N", 0.8381, 0.524, 0.7929], ["B", 0.6046, 0.4739, 0.7085], ["O", 0.7367, 0.1242, 0.8675], ["Al", 0.5955, 0.9702, 0.8506], ["Al", 0.7945, 0.6226, 0.6681], ["O", 0.2784, 0.33, 0.6553], ["N", 0.4654, 0.022, 0.8648], ["Al", 0.074, 0.8535, 0.7591], ["O", 0.7146, 0.7267, 0.6569], ["Al", 0.2957, 0.6682, 0.8965], ["N", 0.9639, 0.2607, 0.9165], ["N", 0.3828, 0.464, 0.7517], ["O", 0.3342, 0.041, 0.6593], ["B", 0.7495, 0.3973, 0.7856], ["N", 0.8812, 0.9192, 0.6269], ["O", 0.5418, 0.3203, 0.9267], ["O", 0.922, 0.7271, 0.6113], ["B", 0.7845, 0.7958, 0.7659], ["N", 0.5406, 0.3767, 0.7297], ["N", 0.2771, 0.8337, 0.8235], ["O", 0.925, 0.296, 0.769], ["B", 0.8555, 0.5039, 0.7138], ["N", 0.3371, 0.1791, 0.6113], ["Al", 0.8214, 0.2481, 0.9379], ["Al", 0.2187, 0.9687, 0.8157], ["N", 0.3361, 0.6293, 0.7084], ["N", 0.8356, 0.7132, 0.836], ["B", 0.0818, 0.625, 0.7396], ["N", 0.5356, 0.5661, 0.8657], ["Al", 0.3413, 0.4258, 0.8096], ["Al", 0.2938, 0.7172, 0.6802], ["N", 0.0908, 0.3423, 0.8745], ["B", 0.9514, 0.3823, 0.7477], ["N", 0.6682, 0.7036, 0.7834], ["N", 0.7282, 0.3228, 0.9583], ["O", 0.0195, 0.8126, 0.9124], ["Al", 0.4548, 0.1273, 0.6322], ["B", 0.8906, 0.6371, 0.8446], ["O", 0.2728, 0.2686, 0.9371], ["Al", 0.9579, 0.9958, 0.7268], ["O", 0.145, 0.7449, 0.7551], ["N", 0.4505, 0.9079, 0.6716], ["N", 0.0105, 0.2282, 0.6546], ["N", 0.0726, 0.0567, 0.9551], ["N", 0.1302, 0.3768, 0.9633], ["N", 0.193, 0.7579, 0.8877], ["B", 0.7316, 0.9718, 0.9577], ["B", 0.4637, 0.7371, 0.72], ["N", 0.0625, 0.5607, 0.6105], ["B", 0.561, 0.5776, 0.8925], ["Al", 0.601, 0.8087, 0.8092], ["N", 0.0912, 0.4999, 0.7446], ["B", 0.0633, 0.003, 0.8596], ["Al", 0.4257, 0.3509, 0.6318], ["B", 0.4304, 0.3611, 0.7487], ["O", 0.9748, 0.7435, 0.6668], ["B", 0.4205, 0.9495, 0.8159], ["O", 0.3662, 0.6627, 0.8603], ["Al", 0.4817, 0.3903, 0.8494], ["N", 0.6403, 0.8843, 0.6351], ["N", 0.9915, 0.6197, 0.7172], ["N", 0.9467, 0.5594, 0.8508], ["N", 0.1615, 0.9734, 0.8514], ["Al", 0.4557, 0.4052, 0.9374], ["N", 0.5641, 0.3154, 0.6421], ["Al", 0.6257, 0.2754, 0.7406], ["Al", 0.0332, 0.3362, 0.799], ["O", 0.7404, 0.3575, 0.6072], ["B", 0.1027, 0.7793, 0.9015], ["B", 0.2002, 0.3539, 0.8606], ["N", 0.0957, 0.1579, 0.7423], ["N", 0.6213, 0.813, 0.8522], ["N", 0.4169, 0.092, 0.8179], ["Al", 0.6615, 0.6754, 0.9501], ["B", 0.7023, 0.3905, 0.6312], ["B", 0.6591, 0.0103, 0.6196], ["B", 0.0853, 0.3767, 0.9037], ["N", 0.1697, 0.8504, 0.9611], ["N", 0.188, 0.6879, 0.6496], ["N", 0.7982, 0.9395, 0.8119], ["Al", 0.6164, 0.0047, 0.6916], ["N", 0.5431, 0.2704, 0.8591], ["B", 0.3061, 0.97, 0.9607], ["B", 0.1939, 0.6281, 0.6239], ["B", 0.7635, 0.2297, 0.7087], ["N", 0.4586, 0.5116, 0.6145], ["N", 0.7876, 0.874, 0.7423], ["B", 0.5052, 0.681, 0.8591], ["Al", 0.7937, 0.655, 0.7993], ["O", 0.2402, 0.8527, 0.6933], ["Al", 0.4883, 0.2489, 0.794], ["Al", 0.9321, 0.1091, 0.6255], ["Al", 0.2738, 0.8927, 0.8617], ["O", 0.5297, 0.5133, 0.9666], ["B", 0.7449, 0.8431, 0.6386], ["N", 0.992, 0.1149, 0.6984], ["N", 0.3167, 0.636, 0.9604], ["Al", 0.4877, 0.6244, 0.7703], ["O", 0.0446, 0.8943, 0.7247], ["B", 0.1039, 0.2128, 0.7159], ["N", 0.4111, 0.6227, 0.8048], ["N", 0.2974, 0.3533, 0.8455], ["B", 0.9359, 0.1743, 0.6803], ["B", 0.4717, 0.136, 0.8464], ["O", 0.4296, 0.9502, 0.9629], ["Al", 0.3344, 0.466, 0.6831], ["B", 0.6533, 0.8374, 0.7329], ["B", 0.2139, 0.5067, 0.9475], ["N", 0.7879, 0.1093, 0.6088], ["O", 0.2005, 0.3541, 0.7073], ["N", 0.9514, 0.0161, 0.8645], ["O", 0.4444, 0.8003, 0.9116], ["N", 0.3387, 0.6653, 0.6126], ["N", 0.6328, 0.8351, 0.9588], ["B", 0.2293, 0.1428, 0.9512], ["N", 0.333, 0.1135, 0.962], ["Al", 0.9236, 0.179, 0.864], ["N", 0.6033, 0.8351, 0.7037], ["Al", 0.1975, 0.179, 0.7718], ["O", 0.6814, 0.2248, 0.9146], ["Al", 0.6172, 0.1832, 0.8812], ["N", 0.5201, 0.7683, 0.7467], ["O", 0.5242, 0.5252, 0.6928], ["Al", 0.2435, 0.4826, 0.735], ["N", 0.827, 0.3622, 0.7264], ["B", 0.8607, 0.0756, 0.8158], ["B", 0.0198, 0.5287, 0.8335], ["N", 0.9274, 0.2062, 0.8249], ["N", 0.3785, 0.2398, 0.7661], ["B", 0.3409, 0.9453, 0.6746], ["N", 0.4063, 0.6192, 0.6572], ["N", 0.1932, 0.5023, 0.9166], ["N", 0.109, 0.509, 0.8183], ["N", 0.5674, 0.5805, 0.9189], ["B", 0.1424, 0.2635, 0.6436], ["Al", 0.2891, 0.6647, 0.8229], ["N", 0.5381, 0.9357, 0.8139], ["N", 0.5168, 0.0046, 0.6152], ["O", 0.8124, 0.5115, 0.6444], ["N", 0.7993, 0.1636, 0.688], ["Al", 0.0457, 0.2103, 0.9443], ["Al", 0.4428, 0.8037, 0.9465], ["B", 0.6409, 0.2955, 0.9351], ["Al", 0.0152, 0.8574, 0.9482], ["B", 0.4039, 0.5908, 0.6272], ["Al", 0.0014, 0.6409, 0.6368], ["N", 0.8392, 0.7366, 0.9611], ["O", 0.1535, 0.9936, 0.7844], ["O", 0.9038, 0.7879, 0.7731], ["N", 0.8209, 0.1084, 0.9605], ["Al", 0.8095, 0.8616, 0.8454], ["N", 0.1022, 0.9672, 0.6032], ["B", 0.968, 0.8702, 0.6159], ["N", 0.6459, 0.2714, 0.7773], ["Al", 0.0598, 0.7867, 0.6992], ["B", 0.1873, 0.1141, 0.6113], ["O", 0.1788, 0.3042, 0.7934]]}, "structure_after_r2scan": {"lattice_angstrom": [[9.567, 5.524, 0.0], [-9.567, 5.524, 0.0], [0.0, 0.0, 48.96]], "sites_fractional": [["Ga", 0.0073, 0.5103, 0.5747], ["Ga", 0.1626, 0.8455, 0.5721], ["Ga", 0.0107, 0.0001, 0.5693], ["Ga", 0.1604, 0.323, 0.5753], ["Ga", 0.3303, 0.6683, 0.5737], ["Ga", 0.3436, 0.1776, 0.5722], ["Ga", 0.4915, 0.5067, 0.5768], ["Ga", 0.6738, 0.8415, 0.5691], ["Ga", 0.5013, 0.0051, 0.5754], ["Ga", 0.6737, 0.3402, 0.5723], ["Ga", 0.8417, 0.67, 0.5737], ["Ga", 0.8255, 0.1713, 0.5735], ["N", 0.174, 0.6818, 0.5593], ["N", 0.3367, 0.0058, 0.5607], ["N", 0.1734, 0.1711, 0.5582], ["N", 0.3242, 0.4971, 0.5607], ["N", 0.5037, 0.8374, 0.561], ["N", 0.5073, 0.3475, 0.5611], ["N", 0.6688, 0.669, 0.5627], ["N", 0.8423, 0.0059, 0.5597], ["N", 0.6614, 0.1684, 0.5589], ["N", 0.8402, 0.5071, 0.5597], ["N", 0.9959, 0.8298, 0.5566], ["N", 0.9996, 0.335, 0.5619], ["Ga", 0.1675, 0.6686, 0.5202], ["Ga", 0.334, 0.0003, 0.5203], ["Ga", 0.1683, 0.1687, 0.5192], ["Ga", 0.3314, 0.4988, 0.5209], ["Ga", 0.4988, 0.8339, 0.5203], ["Ga", 0.5016, 0.3359, 0.5207], ["Ga", 0.6668, 0.6652, 0.5207], ["Ga", 0.8352, 0.0019, 0.5195], ["Ga", 0.6655, 0.1666, 0.5199], ["Ga", 0.8351, 0.5014, 0.5202], ["Ga", 0.9995, 0.8319, 0.5182], ["Ga", 0.0008, 0.3341, 0.5212], ["N", 0.0, 0.5, 0.5069], ["N", 0.1667, 0.8333, 0.5069], ["N", 0.0, 0.0, 0.5069], ["N", 0.1667, 0.3333, 0.5069], ["N", 0.3333, 0.6667, 0.5069], ["N", 0.3333, 0.1667, 0.5069], ["N", 0.5, 0.5, 0.5069], ["N", 0.6667, 0.8333, 0.5069], ["N", 0.5, 0.0, 0.5069], ["N", 0.6667, 0.3333, 0.5069], ["N", 0.8333, 0.6667, 0.5069], ["N", 0.8333, 0.1667, 0.5069], ["Ga", 0.0, 0.5, 0.467], ["Ga", 0.1667, 0.8333, 0.467], ["Ga", 0.0, 0.0, 0.467], ["Ga", 0.1667, 0.3333, 0.467], ["Ga", 0.3333, 0.6667, 0.467], ["Ga", 0.3333, 0.1667, 0.467], ["Ga", 0.5, 0.5, 0.467], ["Ga", 0.6667, 0.8333, 0.467], ["Ga", 0.5, 0.0, 0.467], ["Ga", 0.6667, 0.3333, 0.467], ["Ga", 0.8333, 0.6667, 0.467], ["Ga", 0.8333, 0.1667, 0.467], ["N", 0.1667, 0.6667, 0.4539], ["N", 0.3333, 1.0, 0.4539], ["N", 0.1667, 0.1667, 0.4539], ["N", 0.3333, 0.5, 0.4539], ["N", 0.5, 0.8333, 0.4539], ["N", 0.5, 0.3333, 0.4539], ["N", 0.6667, 0.6667, 0.4539], ["N", 0.8333, 1.0, 0.4539], ["N", 0.6667, 0.1667, 0.4539], ["N", 0.8333, 0.5, 0.4539], ["N", 0.0, 0.8333, 0.4539], ["N", 1.0, 0.3333, 0.4539], ["Ga", 0.1667, 0.6667, 0.4139], ["Ga", 0.3333, 1.0, 0.4139], ["Ga", 0.1667, 0.1667, 0.4139], ["Ga", 0.3333, 0.5, 0.4139], ["Ga", 0.5, 0.8333, 0.4139], ["Ga", 0.5, 0.3333, 0.4139], ["Ga", 0.6667, 0.6667, 0.4139], ["Ga", 0.8333, 1.0, 0.4139], ["Ga", 0.6667, 0.1667, 0.4139], ["Ga", 0.8333, 0.5, 0.4139], ["Ga", 0.0, 0.8333, 0.4139], ["Ga", 1.0, 0.3333, 0.4139], ["N", 0.0, 0.5, 0.4009], ["N", 0.1667, 0.8333, 0.4009], ["N", 0.0, 0.0, 0.4009], ["N", 0.1667, 0.3333, 0.4009], ["N", 0.3333, 0.6667, 0.4009], ["N", 0.3333, 0.1667, 0.4009], ["N", 0.5, 0.5, 0.4009], ["N", 0.6667, 0.8333, 0.4009], ["N", 0.5, 0.0, 0.4009], ["N", 0.6667, 0.3333, 0.4009], ["N", 0.8333, 0.6667, 0.4009], ["N", 0.8333, 0.1667, 0.4009], ["Ga", 0.0, 0.5, 0.3609], ["Ga", 0.1667, 0.8333, 0.3609], ["Ga", 0.0, 0.0, 0.3609], ["Ga", 0.1667, 0.3333, 0.3609], ["Ga", 0.3333, 0.6667, 0.3609], ["Ga", 0.3333, 0.1667, 0.3609], ["Ga", 0.5, 0.5, 0.3609], ["Ga", 0.6667, 0.8333, 0.3609], ["Ga", 0.5, 0.0, 0.3609], ["Ga", 0.6667, 0.3333, 0.3609], ["Ga", 0.8333, 0.6667, 0.3609], ["Ga", 0.8333, 0.1667, 0.3609], ["N", 0.1667, 0.6667, 0.3478], ["N", 0.3333, 1.0, 0.3478], ["N", 0.1667, 0.1667, 0.3478], ["N", 0.3333, 0.5, 0.3478], ["N", 0.5, 0.8333, 0.3478], ["N", 0.5, 0.3333, 0.3478], ["N", 0.6667, 0.6667, 0.3478], ["N", 0.8333, 1.0, 0.3478], ["N", 0.6667, 0.1667, 0.3478], ["N", 0.8333, 0.5, 0.3478], ["N", 0.0, 0.8333, 0.3478], ["N", 1.0, 0.3333, 0.3478], ["H", 0.3333, 1.0, 0.327], ["H", 0.1667, 0.1667, 0.327], ["H", 0.3333, 0.5, 0.327], ["H", 0.5, 0.8333, 0.327], ["H", 0.6667, 0.6667, 0.327], ["H", 0.6667, 0.1667, 0.327], ["H", 0.8333, 0.5, 0.327], ["H", 0.0, 0.8333, 0.327], ["H", 1.0, 0.3333, 0.327], ["Ga", 0.9971, 0.4922, 0.0042], ["Ga", 0.1605, 0.8241, 0.9998], ["Ga", 0.0096, 0.0052, 0.9974], ["Ga", 0.1663, 0.3413, 0.9995], ["Ga", 0.327, 0.654, 0.9982], ["Ga", 0.3365, 0.1593, 0.0005], ["Ga", 0.4985, 0.4931, 0.0034], ["Ga", 0.6612, 0.8261, 0.0017], ["Ga", 0.4914, 0.9921, 0.0011], ["Ga", 0.6737, 0.3301, 0.9947], ["Ga", 0.834, 0.6743, 0.9973], ["Ga", 0.8253, 0.1547, 0.0001], ["N", 0.1635, 0.6594, 0.0133], ["N", 0.3286, 0.9913, 0.0149], ["N", 0.1715, 0.1726, 0.0121], ["N", 0.3338, 0.4969, 0.0147], ["N", 0.4942, 0.8265, 0.0129], ["N", 0.506, 0.3267, 0.0121], ["N", 0.6653, 0.6638, 0.014], ["N", 0.8354, 0.9929, 0.0124], ["N", 0.6616, 0.1601, 0.0122], ["N", 0.8325, 0.502, 0.0111], ["N", 0.0012, 0.8362, 0.013], ["N", 0.9887, 0.3223, 0.0142], ["Ga", 0.1674, 0.6671, 0.0532], ["Ga", 0.3326, 0.9989, 0.0537], ["Ga", 0.1672, 0.1675, 0.0522], ["Ga", 0.333, 0.4999, 0.0535], ["Ga", 0.4986, 0.8323, 0.0529], ["Ga", 0.5013, 0.3313, 0.0524], ["Ga", 0.6674, 0.6669, 0.0534], ["Ga", 0.8348, 0.9991, 0.0526], ["Ga", 0.6658, 0.1665, 0.0523], ["Ga", 0.8316, 0.5004, 0.0521], ["Ga", 0.0001, 0.8342, 0.0524], ["Ga", 0.9986, 0.3311, 0.0538], ["N", 0.0, 0.5, 0.0661], ["N", 0.1667, 0.8333, 0.0661], ["N", 0.0, 0.0, 0.0661], ["N", 0.1667, 0.3333, 0.0661], ["N", 0.3333, 0.6667, 0.0661], ["N", 0.3333, 0.1667, 0.0661], ["N", 0.5, 0.5, 0.0661], ["N", 0.6667, 0.8333, 0.0661], ["N", 0.5, 0.0, 0.0661], ["N", 0.6667, 0.3333, 0.0661], ["N", 0.8333, 0.6667, 0.0661], ["N", 0.8333, 0.1667, 0.0661], ["Ga", 0.0, 0.5, 0.1061], ["Ga", 0.1667, 0.8333, 0.1061], ["Ga", 0.0, 0.0, 0.1061], ["Ga", 0.1667, 0.3333, 0.1061], ["Ga", 0.3333, 0.6667, 0.1061], ["Ga", 0.3333, 0.1667, 0.1061], ["Ga", 0.5, 0.5, 0.1061], ["Ga", 0.6667, 0.8333, 0.1061], ["Ga", 0.5, 0.0, 0.1061], ["Ga", 0.6667, 0.3333, 0.1061], ["Ga", 0.8333, 0.6667, 0.1061], ["Ga", 0.8333, 0.1667, 0.1061], ["N", 0.1667, 0.6667, 0.1192], ["N", 0.3333, 1.0, 0.1192], ["N", 0.1667, 0.1667, 0.1192], ["N", 0.3333, 0.5, 0.1192], ["N", 0.5, 0.8333, 0.1192], ["N", 0.5, 0.3333, 0.1192], ["N", 0.6667, 0.6667, 0.1192], ["N", 0.8333, 1.0, 0.1192], ["N", 0.6667, 0.1667, 0.1192], ["N", 0.8333, 0.5, 0.1192], ["N", 0.0, 0.8333, 0.1192], ["N", 1.0, 0.3333, 0.1192], ["Ga", 0.1667, 0.6667, 0.1591], ["Ga", 0.3333, 1.0, 0.1591], ["Ga", 0.1667, 0.1667, 0.1591], ["Ga", 0.3333, 0.5, 0.1591], ["Ga", 0.5, 0.8333, 0.1591], ["Ga", 0.5, 0.3333, 0.1591], ["Ga", 0.6667, 0.6667, 0.1591], ["Ga", 0.8333, 1.0, 0.1591], ["Ga", 0.6667, 0.1667, 0.1591], ["Ga", 0.8333, 0.5, 0.1591], ["Ga", 0.0, 0.8333, 0.1591], ["Ga", 1.0, 0.3333, 0.1591], ["N", 0.0, 0.5, 0.1722], ["N", 0.1667, 0.8333, 0.1722], ["N", 0.0, 0.0, 0.1722], ["N", 0.1667, 0.3333, 0.1722], ["N", 0.3333, 0.6667, 0.1722], ["N", 0.3333, 0.1667, 0.1722], ["N", 0.5, 0.5, 0.1722], ["N", 0.6667, 0.8333, 0.1722], ["N", 0.5, 0.0, 0.1722], ["N", 0.6667, 0.3333, 0.1722], ["N", 0.8333, 0.6667, 0.1722], ["N", 0.8333, 0.1667, 0.1722], ["Ga", 0.0, 0.5, 0.2122], ["Ga", 0.1667, 0.8333, 0.2122], ["Ga", 0.0, 0.0, 0.2122], ["Ga", 0.1667, 0.3333, 0.2122], ["Ga", 0.3333, 0.6667, 0.2122], ["Ga", 0.3333, 0.1667, 0.2122], ["Ga", 0.5, 0.5, 0.2122], ["Ga", 0.6667, 0.8333, 0.2122], ["Ga", 0.5, 0.0, 0.2122], ["Ga", 0.6667, 0.3333, 0.2122], ["Ga", 0.8333, 0.6667, 0.2122], ["Ga", 0.8333, 0.1667, 0.2122], ["N", 0.1667, 0.6667, 0.2253], ["N", 0.3333, 1.0, 0.2253], ["N", 0.1667, 0.1667, 0.2253], ["N", 0.3333, 0.5, 0.2253], ["N", 0.5, 0.8333, 0.2253], ["N", 0.5, 0.3333, 0.2253], ["N", 0.6667, 0.6667, 0.2253], ["N", 0.8333, 1.0, 0.2253], ["N", 0.6667, 0.1667, 0.2253], ["N", 0.8333, 0.5, 0.2253], ["N", 0.0, 0.8333, 0.2253], ["N", 1.0, 0.3333, 0.2253], ["H", 0.3333, 1.0, 0.2461], ["H", 0.1667, 0.1667, 0.2461], ["H", 0.3333, 0.5, 0.2461], ["H", 0.5, 0.8333, 0.2461], ["H", 0.6667, 0.6667, 0.2461], ["H", 0.6667, 0.1667, 0.2461], ["H", 0.8333, 0.5, 0.2461], ["H", 0.0, 0.8333, 0.2461], ["H", 1.0, 0.3333, 0.2461], ["N", 0.7323, 0.5224, 0.6996], ["O", 0.4759, 0.3888, 0.8119], ["O", 0.6036, 0.1376, 0.7157], ["Al", 0.5598, 0.6951, 0.6776], ["N", 0.1161, 0.2094, 0.6141], ["Al", 0.4403, 0.8276, 0.6372], ["N", 0.8252, 0.5197, 0.7925], ["B", 0.5896, 0.4694, 0.7078], ["O", 0.7275, 0.118, 0.867], ["Al", 0.5853, 0.9656, 0.8498], ["Al", 0.7824, 0.6211, 0.6679], ["O", 0.2691, 0.3335, 0.6553], ["N", 0.4563, 0.0182, 0.8643], ["Al", 0.058, 0.8501, 0.7584], ["O", 0.7046, 0.7271, 0.6568], ["Al", 0.2885, 0.6641, 0.8958], ["N", 0.9627, 0.257, 0.9181], ["N", 0.3665, 0.4586, 0.7514], ["O", 0.3216, 0.0413, 0.659], ["B", 0.7347, 0.3932, 0.7852], ["N", 0.8738, 0.9216, 0.6275], ["O", 0.532, 0.3127, 0.9273], ["O", 0.9101, 0.7282, 0.6111], ["B", 0.7683, 0.7918, 0.7654], ["N", 0.5263, 0.3729, 0.7291], ["N", 0.2659, 0.8286, 0.8229], ["O", 0.9094, 0.29, 0.768], ["B", 0.8416, 0.5003, 0.7129], ["N", 0.3296, 0.1819, 0.6116], ["Al", 0.8147, 0.2407, 0.9374], ["Al", 0.2057, 0.9623, 0.8151], ["N", 0.3203, 0.6252, 0.7081], ["N", 0.8217, 0.7074, 0.8351], ["B", 0.066, 0.621, 0.7388], ["N", 0.5249, 0.5612, 0.8652], ["Al", 0.3269, 0.4206, 0.8093], ["Al", 0.2787, 0.7171, 0.6808], ["N", 0.0748, 0.3366, 0.8741], ["B", 0.936, 0.3781, 0.7471], ["N", 0.652, 0.698, 0.7827], ["N", 0.7237, 0.3205, 0.9579], ["O", 0.0141, 0.8123, 0.9122], ["Al", 0.4457, 0.1273, 0.6327], ["B", 0.8757, 0.6297, 0.8434], ["O", 0.2609, 0.2596, 0.9372], ["Al", 0.9408, 0.9934, 0.7265], ["O", 0.1285, 0.7415, 0.7542], ["N", 0.4352, 0.9055, 0.6715], ["N", 0.0023, 0.2338, 0.6548], ["N", 0.0655, 0.0519, 0.956], ["N", 0.1317, 0.3781, 0.964], ["N", 0.1851, 0.7537, 0.8875], ["B", 0.7195, 0.9647, 0.9574], ["B", 0.4477, 0.7337, 0.7198], ["N", 0.0533, 0.5673, 0.6099], ["B", 0.5524, 0.5722, 0.8918], ["Al", 0.5873, 0.8029, 0.8086], ["N", 0.0757, 0.4966, 0.7444], ["B", 0.0515, 0.996, 0.8588], ["Al", 0.4175, 0.3526, 0.6327], ["B", 0.415, 0.356, 0.748], ["O", 0.9628, 0.742, 0.6662], ["B", 0.4091, 0.9439, 0.8152], ["O", 0.3539, 0.6565, 0.8601], ["Al", 0.4695, 0.3846, 0.8487], ["N", 0.6323, 0.8849, 0.6347], ["N", 0.9775, 0.6164, 0.7161], ["N", 0.9319, 0.5525, 0.8505], ["N", 0.1506, 0.9667, 0.8511], ["Al", 0.4481, 0.4006, 0.9369], ["N", 0.5539, 0.3143, 0.6432], ["Al", 0.6113, 0.2721, 0.7402], ["Al", 0.0189, 0.3314, 0.7979], ["O", 0.725, 0.3538, 0.6075], ["B", 0.0959, 0.7768, 0.9012], ["B", 0.1858, 0.3502, 0.8601], ["N", 0.0805, 0.155, 0.7419], ["N", 0.6094, 0.8074, 0.8517], ["N", 0.4037, 0.0867, 0.8174], ["Al", 0.6553, 0.6692, 0.9493], ["B", 0.6897, 0.3888, 0.6316], ["B", 0.6511, 0.0118, 0.6196], ["B", 0.0769, 0.3721, 0.9035], ["N", 0.1632, 0.8459, 0.9612], ["N", 0.1711, 0.6767, 0.6505], ["N", 0.7852, 0.9324, 0.8112], ["Al", 0.6016, 0.0032, 0.6914], ["N", 0.5332, 0.2659, 0.8584], ["B", 0.3005, 0.9644, 0.9607], ["B", 0.1834, 0.6282, 0.6242], ["B", 0.7493, 0.2272, 0.708], ["N", 0.4533, 0.5131, 0.6147], ["N", 0.7704, 0.8715, 0.742], ["B", 0.493, 0.6755, 0.8583], ["Al", 0.7787, 0.6497, 0.7982], ["O", 0.2256, 0.8523, 0.6929], ["Al", 0.4719, 0.2423, 0.7932], ["Al", 0.9235, 0.1107, 0.6261], ["Al", 0.2644, 0.8877, 0.8609], ["O", 0.5221, 0.5081, 0.9663], ["B", 0.7366, 0.8437, 0.6387], ["N", 0.9762, 0.1113, 0.6978], ["N", 0.3113, 0.6358, 0.9603], ["Al", 0.4711, 0.619, 0.7699], ["O", 0.0273, 0.8914, 0.7241], ["B", 0.0896, 0.2087, 0.7154], ["N", 0.3983, 0.6177, 0.8049], ["N", 0.2845, 0.3486, 0.8456], ["B", 0.9231, 0.1745, 0.68], ["B", 0.4608, 0.1315, 0.8457], ["O", 0.4237, 0.9452, 0.9631], ["Al", 0.3217, 0.4684, 0.6835], ["B", 0.6359, 0.834, 0.7329], ["B", 0.2109, 0.5063, 0.9474], ["N", 0.7807, 0.1125, 0.6091], ["O", 0.1855, 0.3511, 0.7068], ["N", 0.9396, 0.01, 0.8637], ["O", 0.4377, 0.7952, 0.9111], ["N", 0.3288, 0.6643, 0.6127], ["N", 0.6249, 0.8264, 0.9587], ["B", 0.2206, 0.1332, 0.9518], ["N", 0.3263, 0.1078, 0.9623], ["Al", 0.9126, 0.1717, 0.8616], ["N", 0.5883, 0.833, 0.7035], ["Al", 0.1821, 0.1745, 0.7712], ["O", 0.6794, 0.2271, 0.9136], ["Al", 0.6098, 0.1798, 0.8802], ["N", 0.5021, 0.764, 0.7465], ["O", 0.511, 0.524, 0.6926], ["Al", 0.2266, 0.4775, 0.7348], ["N", 0.813, 0.3591, 0.7257], ["B", 0.846, 0.0689, 0.8141], ["B", 0.0045, 0.5222, 0.8328], ["N", 0.9125, 0.1996, 0.8234], ["N", 0.3629, 0.234, 0.7652], ["B", 0.327, 0.9448, 0.6743], ["N", 0.3996, 0.6228, 0.6568], ["N", 0.189, 0.498, 0.9164], ["N", 0.0945, 0.5028, 0.8177], ["N", 0.5591, 0.5736, 0.9184], ["B", 0.1333, 0.2674, 0.6438], ["Al", 0.274, 0.6577, 0.8223], ["N", 0.5279, 0.9327, 0.8133], ["N", 0.5083, 0.0044, 0.6154], ["O", 0.8005, 0.5109, 0.644], ["N", 0.7852, 0.162, 0.6871], ["Al", 0.0655, 0.2203, 0.9428], ["Al", 0.4378, 0.8002, 0.9458], ["B", 0.6366, 0.2932, 0.9346], ["Al", 0.0081, 0.8518, 0.948], ["B", 0.3964, 0.5916, 0.6274], ["Al", 0.9898, 0.639, 0.6373], ["N", 0.8331, 0.7317, 0.9611], ["O", 0.1389, 0.9881, 0.784], ["O", 0.8877, 0.7831, 0.7722], ["N", 0.7995, 0.1007, 0.9612], ["Al", 0.797, 0.856, 0.8445], ["N", 0.0951, 0.9686, 0.6041], ["B", 0.9589, 0.8713, 0.6163], ["N", 0.6311, 0.2671, 0.7768], ["Al", 0.0447, 0.7852, 0.699], ["B", 0.1799, 0.116, 0.6116], ["O", 0.1646, 0.2986, 0.7932]]}, "definitions": "The barrier for holes is the channel's valence edge less the insulator's, and that for electrons is the insulator's conduction edge less the channel's. By our own rule, the glass's valence edge passes over one filled level for every 20 anions, which in oxides usually puts it 0.2 to 0.7 eV under the highest, and with nitrogen can put it further. Its conduction edge passes over up to as many empty levels that are spread over fewer than ten atoms.", "run_times": ["r²SCAN and HSE06 on the channel's crystal (4 atoms): 11 s on 16 vCPUs (Intel Xeon).", "melt, quench and vibrations of the glass with PET-MAD, 6 runs (139 atoms): 1,760 to 4,435 s each on 4 vCPUs (AMD EPYC, Intel Xeon).", "r²SCAN relaxation of the glass in the DFT code, 6 runs (139 atoms): 171 to 433 s each on 16 vCPUs (AMD EPYC, Intel Xeon).", "levels of the glass in the DFT code, once with HSE06 and twice with dielectric-dependent PBE0, 6 runs (139 atoms): 123 to 656 s each on 16 vCPUs (AMD EPYC, Intel Xeon).", "melt and quench of the insulator on the channel with PET-MAD, 10 runs (331 atoms): 2,403 to 5,247 s each on 16 vCPUs (AMD EPYC).", "r²SCAN relaxation of the stack in the DFT code, 10 runs (421 atoms): 452 to 1,083 s each on 16 vCPUs (AMD EPYC, Intel Xeon)."]}